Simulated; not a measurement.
{"formula": "ZnSe2O5", "space_group": "Pbcn", "property": "Seebeck coefficient against doping and temperature", "of": {"carriers": "electrons"}, "method": {"name": "Boltzmann equation at a constant relaxation time, on HSE06's bands with spin–orbit coupling, as our own script fitted them to its levels and r²SCAN's", "program": "The DFT code and BoltzTraP2 26.3.1", "known_error": "In our only tests with gaps over 1 eV in r²SCAN, on three oxides and TiCoSb, whose gaps reach 2.2 eV, it fell short of all 14 measured coefficients, typically by a third. Our checks add no k-points between the lines that a note describes, so a value can occasionally be off by several times what they show, above all where many bands cross near an edge, as in a supercell."}, "notes": ["Each mass is that of one parabolic band with as many electrons and the same conductivity or Seebeck coefficient.", "The values without an axis are for grains of all orientations side by side.", "While one sign of carrier conducts, the coefficient depends on how the relaxation time changes with energy, and not on its length. The second set of values has scattering in proportion to the density of states, which in doped crystals missed measurements by more, nearly always falling short, and sometimes had the wrong sign.", "The highest power factor is sought among the dopings of 10¹⁷ to 10²¹ per cm³ that give the coefficient the carriers' own sign, and leave the Fermi level within 0.5 eV of the gap.", "Doping only moves the Fermi level in the static crystal's bands, which is crude at 10²¹ per cm³. Phonon drag and polarons are left out, and whether the crystal can be so doped or so heated isn't calculated.", "The remaining notes are on the crystal's structure and ground state.", "The gap in r²SCAN is typically 20 to 30% too narrow, by our tests."], "values": {"net_doping_per_cm3": [1e+18, 1e+19, 1e+20, 1e+21], "seebeck_coefficient_microvolt_per_K": {"300 K": [-551, -354, -168, -35], "600 K": [-637, -439, -245, -82], "900 K": [-690, -492, -297, -123]}, "seebeck_coefficient_with_scattering_by_density_of_states_microvolt_per_K": {"300 K": [-506, -310, -127, 10], "600 K": [-584, -387, -193, -21], "900 K": [-632, -434, -237, -59]}, "seebeck_coefficient_by_axis_microvolt_per_K": {"a": {"300 K": [-569, -371, -185, -53], "600 K": [-669, -471, -277, -116], "900 K": [-729, -531, -335, -158]}, "b": {"300 K": [-548, -351, -164, -21], "600 K": [-626, -428, -233, -61], "900 K": [-674, -476, -280, -103]}, "c": {"300 K": [-549, -352, -166, -39], "600 K": [-636, -438, -244, -84], "900 K": [-690, -492, -296, -122]}}, "conductivity_over_relaxation_time_1e18_per_ohm_m_s": {"300 K": [0.02, 0.2, 2.0, 15], "600 K": [0.018, 0.18, 1.7, 12], "900 K": [0.015, 0.14, 1.4, 11]}, "conductivity_over_relaxation_time_by_axis_1e18_per_ohm_m_s": {"a": {"300 K": [0.0068, 0.069, 0.71, 7.8], "600 K": [0.0072, 0.072, 0.73, 7.0], "900 K": [0.007, 0.07, 0.7, 6.6]}, "b": {"300 K": [0.025, 0.25, 2.4, 16], "600 K": [0.021, 0.21, 2.0, 13], "900 K": [0.016, 0.16, 1.5, 11]}, "c": {"300 K": [0.03, 0.29, 2.8, 20], "600 K": [0.025, 0.25, 2.5, 18], "900 K": [0.021, 0.21, 2.0, 16]}}, "fermi_level_above_the_conduction_band_bottom_eV": {"300 K": [-0.1, -0.04, 0.03, 0.2], "600 K": [-0.26, -0.14, -0.01, 0.18], "900 K": [-0.45, -0.27, -0.08, 0.15]}, "conductivity_mass_in_electron_masses": {"300 K": [1.4, 1.4, 1.4, 1.9], "600 K": [1.6, 1.6, 1.6, 2.3], "900 K": [1.9, 1.9, 2.0, 2.6]}, "seebeck_mass_in_electron_masses": {"300 K": [1.6, 1.6, 1.5, 1.2], "600 K": [1.5, 1.5, 1.5, 1.4], "900 K": [1.5, 1.5, 1.5, 1.6]}, "highest_power_factor_over_relaxation_time_1e10_W_per_m_K2_s": {"300 K": 5.7, "600 K": 12, "900 K": 18}, "doping_at_that_power_factor_per_cm3": {"300 K": 1e+20, "600 K": 3e+20, "900 K": 5e+20}, "seebeck_coefficient_at_that_power_factor_microvolt_per_K": {"300 K": -146, "600 K": -164, "900 K": -169}, "gap_of_these_bands_eV": 4.4}, "structure": {"cell": {"a": 6.801, "b": 10.436, "c": 6.055}, "sites": [["Zn", "4c", 0, 0.0597, 0.25], ["Se", "8d", 0.1319, 0.3453, 0.0296], ["O", "4c", 0, 0.4309, 0.25], ["O", "8d", 0.1579, 0.0668, 0.5448], ["O", "8d", 0.1951, 0.2097, 0.1569]], "relaxed_in": "r²SCAN", "starting_structure": "a calculated one from the Materials Project"}, "ground_state": {"method": "r²SCAN", "program": "dft", "energy_above_hull_meV_per_atom": 0, "magnetic_order": "none"}, "notes_on_the_results": {"notes": ["The bands are r²SCAN's, corrected by a fit to HSE06's own levels at 36 k-points. Near the edges the fit misses a point that is left out of it by about 3 meV, on average.", "The bands have a gap of 4.40 eV, against a gap of 3.51 eV in r²SCAN with spin–orbit coupling.", "Within 0.3 eV of their bottom, the conduction bands have minima at Γ (one valley) and at the zone-boundary point k = (0, 0, 0.5) (one valley, 0.29 eV higher). Here k is in the reciprocal axes of the conventional cell. Valleys with a barrier of under 15 meV between them count as one. Where two bands cross, the interpolation can make the crossing look like a valley.", "The sums count the calculated bands' states within 1.2 eV of the band edges, with BoltzTraP2's limit on the Fermi function's argument (fd._FD_XMAX) set to 60. For the second set, our script finds the mean squared velocity at each energy in bins of 0.005 meV, on up to eight randomly shifted k-meshes.", "BoltzTraP2 interpolated the bands from 226 k-points that symmetry leaves distinct, and misses further points near the edges by about 1 meV. The crystal's lattice planes lie up to 10.4 Å apart, so each k-point near a band edge was put on a line of 12 across the zone, at right angles to those planes. As a check, the sums were repeated with lines of half as many, and with a Fourier series that is smoother from one line to the next, each time with other random shifts. That changes the given tables of Seebeck coefficients and conductivities by 4% or less, with a coefficient's size taken as at least 86 μV/K and at most 500."]}, "run_times": {"this_property": ["r²SCAN+SOC single point with band energies, 6 runs (32 atoms, 24 k-points): from 31 s (bands at 13 k-points) to 1.7 min (bands at 39 k-points) on 16 vCPUs (Intel Xeon), summing to 6.2 min.", "Gaussian-process model of a hybrid's correction to the bands, 3 runs: 1 to 2 s each on 4 vCPUs (AMD EPYC), summing to 4 s.", "HSE06+SOC single point with band energies, 5 runs (32 atoms, 12 k-points, bands at 6 k-points, light settings): 1.9 to 3.8 min each on 32 vCPUs (Intel Xeon), summing to 16 min.", "r²SCAN+SOC single point with band energies, 3 runs (32 atoms, 24 k-points, bands at 37 k-points): 43 s to 1.7 min each on 16 vCPUs (Intel Xeon), summing to 4.0 min.", "BoltzTraP2, band interpolation and Boltzmann transport, 3 runs (32 atoms, 16 bands): from 10 s to 16 s (both of those: 226 irreducible k-points) on 4 vCPUs (AMD EPYC), summing to 37 s.", "BoltzTraP2, band interpolation and search for valleys (32 atoms, 16 bands, 121 irreducible k-points): 3 s on 4 vCPUs (AMD EPYC).", "Together these used 11 vCPU-hours."]}}